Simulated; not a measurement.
{"formula": "C9H10N4O4", "space_group": "P-1", "property": "band gap", "method": {"name": "HSE06, without phonons or spin–orbit coupling, but for the values that name the coupling", "program": "dft", "known_error": ""}, "notes": ["Coordinates of k are in the reciprocal axes of the conventional cell."], "structure": {"cell": {"a": 6.946, "b": 8.082, "c": 9.933, "alpha": 67.07, "beta": 88.18, "gamma": 76}, "sites": [["C", "2i", 0.0055, 0.2594, 0.4971], ["C", "2i", 0.026, 0.3226, 0.3426], ["C", "2i", 0.1009, 0.7028, 0.7489], ["C", "2i", 0.1544, 0.8233, 0.4485], ["C", "2i", 0.2031, 0.1621, 0.9775], ["C", "2i", 0.2308, 0.228, 0.818], ["C", "2i", 0.25, 0.7893, 0.6894], ["C", "2i", 0.2786, 0.8478, 0.5391], ["C", "2i", 0.4085, 0.3013, 0.7626], ["H", "2i", 0.062, 0.1241, 1.002], ["H", "2i", 0.0829, 0.6542, 0.8654], ["H", "2i", 0.1717, 0.8696, 0.3321], ["H", "2i", 0.2123, 0.2686, 0.0174], ["H", "2i", 0.2451, 0.3305, 0.5463], ["H", "2i", 0.3255, 0.0422, 0.0368], ["H", "2i", 0.3706, 0.4338, 0.6677], ["H", "2i", 0.3977, 0.9136, 0.4951], ["H", "2i", 0.4854, 0.3204, 0.8471], ["H", "2i", 0.5124, 0.2028, 0.7276], ["O", "2i", 0.183, 0.4744, 0.1414], ["O", "2i", 0.2991, 0.4325, 0.3548], ["O", "2i", 0.3525, 0.7693, 0.9141], ["O", "2i", 0.4911, 0.0985, 0.2748], ["N", "2i", 0.0998, 0.2137, 0.7366], ["N", "2i", 0.1304, 0.2737, 0.5902], ["N", "2i", 0.1776, 0.4153, 0.2747], ["N", "2i", 0.3786, 0.8209, 0.7831]], "relaxed_in": "r²SCAN+rVV10", "starting_structure": "a measured one from the Crystallography Open Database"}, "values": {"band_gap_eV": 2.65, "gap_type": "direct", "valence_top_at": "Γ", "conduction_bottom_at": "Γ", "least_direct_gap_eV": 2.65, "band_gap_with_spin_orbit_eV": 2.65}, "ground_state": {"method": "r²SCAN+rVV10", "program": "dft", "energy_above_hull_meV_per_atom": 462, "band_gap_eV": 1.92, "magnetic_order": "none"}, "notes_on_the_results": {"notes": ["The conduction bands are as low at the zone-boundary point k = (0, 0, 0.5), to within 0.01 eV.", "Spin–orbit coupling doesn't change the gap in r²SCAN on this structure, and so is taken not to change HSE06's."]}, "run_times": {"this_property": ["HSE06 single point with band energies (54 atoms, 24 k-points, bands at 4 k-points): 21 s on 32 vCPUs (AMD EPYC).", "r²SCAN single point, 2 runs (54 atoms): 6 s (24 k-points) and 17 s (96 k-points) on 16 vCPUs (AMD EPYC).", "r²SCAN single point with band energies, 2 runs (54 atoms, 24 k-points): 12 s (bands at 15 k-points) and 43 s (bands at 107 k-points) on 16 vCPUs (Intel Xeon).", "r²SCAN+SOC single point with band energies (54 atoms, 24 k-points, with a search for the band edges over many further k-points): 46 s on 16 vCPUs (Intel Xeon).", "Together these used 44 vCPU-minutes.", "Of these, the runs added for a study of the band edges with spin–orbit coupling (methods run: r²SCAN, r²SCAN+SOC) used 33 vCPU-minutes.", "A calculation may also rest on runs that weren't added for it."]}}